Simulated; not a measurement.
{"formula": "Ba12Pt2Ag5", "space_group": "C2/m", "property": "Bader charges", "method": {"name": "r²SCAN, with Bader's analysis of the density", "program": "our DFT code", "known_error": "In our tests on over 100 crystals, our DFT code's and VASP's mean charges of an element differed by 0.01 e in the median, and by about 0.3 e at most, in perchlorates, where our DFT code's match a calculation with all the electrons."}, "notes": ["Sites are numbered by element in the order of the structure's list, and are given only where an element's atoms differ by 0.05 e or more.", "A Bader charge is not an oxidation state: in a salt it's usually smaller, and in an alloy it also counts how the atoms share the space.", "Our own script averages the atoms' charges, and gives any maximum of the density on a bond between two like atoms of a non-metal or metalloid to those atoms.", "Electrons between the atoms, as in an electride, count as an atom's unless the density has a maximum there.", "The values leave out spin–orbit coupling."], "values": {"mean_charges_e": {"Ba": 0.99, "Pt": -1.85, "Ag": -1.64}, "charges_of_unlike_sites_e": {"Ba1": 0.94, "Ba2": 1.03, "Ba3": 1.0, "Ba4": 0.99, "Ag1": -1.71, "Ag2": -1.64, "Ag3": -1.62}, "mean_basin_volumes_Å3": {"Ba": 40.5, "Pt": 43.6, "Ag": 57.9}}, "structure": {"cell": {"a": 18.896, "b": 8.924, "c": 10.643, "beta": 106.02}, "sites": [["Ba", "4i", 0.0109, 0, 0.8098], ["Ba", "4i", 0.4978, 0, 0.2085], ["Ba", "8j", 0.1484, 0.247, 0.5648], ["Ba", "8j", 0.1698, 0.2629, 0.0974], ["Pt", "4g", 0, 0.2554, 0], ["Ag", "2c", 0, 0, 0.5], ["Ag", "4i", 0.3014, 0, 0.64], ["Ag", "4i", 0.3112, 0, 0.1634]], "relaxed_in": "r²SCAN", "starting_structure": "a calculated one from the Alexandria database"}, "ground_state": {"method": "r²SCAN", "program": "our DFT code", "energy_above_hull_meV_per_atom": 51, "magnetic_order": "none"}, "run_times": {"this_property": ["Our DFT code, r²SCAN single point with Bader charges (19 atoms, 120 k-points): 53 s on 16 vCPUs (Intel Xeon)."]}}